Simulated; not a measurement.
{"formula": "Co3NiSb12", "space_group": "R-3", "property": "plasma frequency and Fermi velocity", "method": {"name": "r²SCAN", "program": "The DFT code and BoltzTraP2 26.3.1", "known_error": "In our tests on 28 metals, its plasma frequencies missed the measured ones by 13% in the median and were mostly too high, most of all in the magnets Fe and FeSn, at 1.7 and 2.6 times the measured."}, "notes": ["BoltzTraP2 interpolated the bands from 682 irreducible k-points. The sums over the Fermi surface are at 300 K, without spin–orbit coupling. The plasma frequency is Drude's, unscreened. All electrons are taken to have one mean free path λ, which isn't calculated. Correlations that make electrons heavier are left out.", "These are the figures of the magnetic order that is given, and can change much with that order.", "The remaining notes are on the crystal's structure and ground state.", "r²SCAN puts the magnetic metals Cr, Fe and Co too low in energy beside many of their compounds, so one that has been made can seem unstable, most of all where that element is among its competing phases."], "caution": "The crystal's structure or ground state is in some doubt; see the notes after the results.", "values": {"plasma_frequency_eV": 1.73, "rms_fermi_velocity_1e5_m_per_s": 3.07, "resistivity_times_mean_free_path_1e-16_ohm_m2": 55.2, "lowest_plasma_frequency_eV": 1.59, "highest_plasma_frequency_eV": 1.8, "resistivity_times_mean_free_path_along_best_axis_1e-16_ohm_m2": 51.8, "resistivity_times_mean_free_path_along_worst_axis_1e-16_ohm_m2": 63.6, "spin_polarisation_of_current_percent": 64}, "structure": {"cell": {"a": 12.864, "c": 7.864}, "sites": [["Co", "9d", 0.5, 0, 0.5], ["Ni", "3b", 0, 0, 0.5], ["Sb", "18f", 0.0057, 0.1723, 0.328], ["Sb", "18f", 0.0583, 0.6086, 0.783]], "relaxed_in": "r²SCAN", "starting_structure": "a calculated one from the Materials Project"}, "ground_state": {"method": "r²SCAN", "program": "dft", "energy_above_hull_meV_per_atom": 11, "magnetic_order": "ferromagnetic", "kind_of_order_is_decided_in_this_method": false}, "notes_on_the_results": {"notes": ["The plasma frequency is 1.80 eV in the ab plane and 1.59 along c, with a root mean square of 1.73.", "The resistivity times λ is 51.8 × 10⁻¹⁶ Ω m² in the ab plane and 63.6 along c, with a harmonic mean of 55.2.", "The mean plasma frequency is 1.57 eV for the majority spin and 0.74 eV for the minority spin, which add in squares. In these sums the two spins have 0.18 and 0.11 states per eV and atom, with root-mean-square velocities of 3.49 and 2.16 × 10⁵ m/s. With one relaxation time, the current's spin polarisation is 64%, in favour of the majority spin.", "The remaining notes are on the crystal's structure and ground state.", "The magnetic order is undecided, since the lowest states are too close to rank with confidence. DFT often gives a metal weak moments that the real one lacks, so this one's may not be real."]}, "run_times": {"this_property": ["r²SCAN single point with band energies, 8 runs (16 atoms, 256 k-points, spin-polarised): from 41 s (bands at 40 k-points) to 2.5 min (bands at 320 k-points) on 16 vCPUs (AMD EPYC), summing to 13 min.", "BoltzTraP2, band interpolation and Boltzmann transport, 4 runs (16 atoms, 14 bands): from 4 s (40 irreducible k-points) to 5 s (682 irreducible k-points) on 4 vCPUs (Intel Xeon), summing to 17 s.", "Together these used 3.5 vCPU-hours."]}}